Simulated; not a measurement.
{"material": "amorphous Si₀.₈Hf₀.₂O₁.₇₁N₀.₁₉ on 3C-SiC", "family": "amorphous insulators on silicon, germanium and other cubic channels", "design": {"channel": "3C-SiC", "host": "Si", "guest": "Hf", "share": 0.2, "nitrogen": 0.1}, "what": "one periodic stack of amorphous Si₀.₈Hf₀.₂O₁.₇₁N₀.₁₉ and 3C-SiC(001), with two interfaces", "formula": "Hf6C60N8O68Si94", "method": "A stack is periodic, with two abrupt interfaces on 3C-SiC(001), and has no native oxide, interlayer, hydrogen or fixed charge. Both of the channel's faces end in Si. The insulator has just enough extra anions to take the electrons of the faces' cut bonds. The insulator was melted and quenched between the faces by the learned potential PET-MAD, with every mass set to 25 u, under restraints that keep the channel whole, its back bonds free of anions, the anions apart and the film unpolarised. Then r²SCAN relaxed it for up to about eight steps at one k-point, with the channel's inner planes held, and lined up the two sides by the potentials at their atoms. The insulator's edges are medians over 6 cells of the glass alone, which PET-MAD quenched and r²SCAN relaxed. They are from PBE0 with 1/ε∞ of exact exchange, in one snapshot of PET-MAD's zero-point and 300 K vibrations. The channel's edges are HSE06's at r²SCAN's lattice, with the valence edge raised as spin–orbit coupling raises r²SCAN's. The code is our DFT code, but for the channel's lattice and spin–orbit shift and the glass's ε∞, which are VASP's.", "check_against_measurements": {"summary": "This method failed its check, against internal photoemission from one group on 12 channels and photoemission from seven groups on silicon. Between channels, a change in the insulator's conduction edge over the channel's valence edge was 0.68 eV off (root mean square), where 0.5 was allowed and predicting no change gives 0.70. A change of insulator was 0.69 eV off for electrons, against 0.64, and 0.87 for holes, against 0.92. Without silica, both were about twice as far off as predicting no change. Against internal photoemission, the conduction edges of insulators other than silica lay 0.5 eV too low on silicon, on average, and 0.5 eV too high on germanium. Barriers for holes were 0.7 eV too high on average, and Al₂O₃'s and HfO₂'s on silicon 0.9 to 2.3 eV too high. Nine of the alloy channels weren't compared, SiGe among them. The channel's gap, which the barrier for electrons subtracts, is unchecked, as are the density, the permittivity and the bonds.", "properties": {}}, "caveats": ["The potential feels no long-range field, and it sets where the ions near the interface end up, and so the interface's dipole. Melting eight pairs again in r²SCAN moved their mean barriers by up to 0.7 eV, and the standard errors leave that out.", "A stack has a gap if r²SCAN gives it over 0.3 eV at its one k-point. The others are averaged in, and the mean is unsound if they are the majority.", "By our own rule, a cell is partly crystallised if its cations' strongest Bragg peak is over half a perfect crystal's. Glassy ones have 0.15 to 0.4 of it, and some lie between.", "The hybrid's gaps of these glasses can miss those of real films by about 2 eV either way. Silica's is 9.9 eV against a measured 8.9 (Afanas'ev and Stesmans, 2000)."], "against_photoemission": "This very pair wasn't compared. In the check's SiO₂ on 3C-SiC, the insulator's conduction edge over the channel's valence edge is within 0.1 eV of one group's measured value, and the barrier for holes is 1.09 eV above what follows from that group's gap of the insulator. Nitrogen moves the valence edge, and this design may miss by another amount.", "this_stack": {"electron_barrier_ev": 3.324, "hole_barrier_ev": 2.016, "r2scan_gap_at_one_k_point_ev": 2.566}, "mean_of_all_stacks": {"electron_barrier_ev": 3.14, "hole_barrier_ev": 2.196, "percent_with_a_gap": 80.0}, "partly_crystallised": false, "strongest_bragg_peak_of_the_cations": 0.297, "mean_atom_of_the_channel_faces": {"bonds_to_insulator_anions": 2.05, "bonds_to_insulator_cations": 0.0, "bonds_along_the_face": 0.0, "share_with_under_four_bonds": 0.0}, "largest_force_left_ev_angstrom": 0.094, "quench_ps": 13.8, "structure_from_learned_potential": {"lattice_angstrom": [[8.708, 4.354, 0.0], [-4.354, 8.708, 0.0], [0.0, 0.0, 30.854]], "sites_fractional": [["Si", 0.0169, 0.0016, 0.4191], ["Si", 0.2898, 0.1279, 0.4287], ["Si", 0.1778, 0.3725, 0.4251], ["Si", 0.5126, 0.5201, 0.4251], ["Si", 0.3599, 0.7958, 0.4236], ["Si", 0.7366, 0.9175, 0.4265], ["Si", 0.6064, 0.1977, 0.424], ["Si", 0.8874, 0.296, 0.4237], ["Si", 0.8011, 0.6031, 0.4203], ["Si", 0.0841, 0.6932, 0.4203], ["C", 0.2413, 0.2476, 0.3842], ["C", 0.3452, 0.956, 0.3903], ["C", 0.4458, 0.6567, 0.389], ["C", 0.5423, 0.3514, 0.3922], ["C", 0.6571, 0.0513, 0.389], ["C", 0.7492, 0.7588, 0.3895], ["C", 0.8443, 0.4474, 0.3877], ["C", 0.9482, 0.151, 0.3873], ["C", 0.0511, 0.8475, 0.3851], ["C", 0.1478, 0.5392, 0.3904], ["Si", 0.0961, 0.1986, 0.3509], ["Si", 0.202, 0.9018, 0.3522], ["Si", 0.2975, 0.5964, 0.3537], ["Si", 0.3955, 0.3004, 0.3532], ["Si", 0.4987, 0.9987, 0.3547], ["Si", 0.5977, 0.7059, 0.3537], ["Si", 0.6954, 0.399, 0.353], ["Si", 0.8012, 0.1003, 0.3518], ["Si", 0.8994, 0.8018, 0.3518], ["Si", 0.9981, 0.4957, 0.3529], ["C", 0.15, 0.05, 0.3175], ["C", 0.45, 0.15, 0.3175], ["C", 0.35, 0.45, 0.3175], ["C", 0.65, 0.55, 0.3175], ["C", 0.55, 0.85, 0.3175], ["C", 0.85, 0.95, 0.3175], ["C", 0.75, 0.25, 0.3175], ["C", 0.05, 0.35, 0.3175], ["C", 0.95, 0.65, 0.3175], ["C", 0.25, 0.75, 0.3175], ["Si", 0.0, 0.0, 0.2822], ["Si", 0.3, 0.1, 0.2822], ["Si", 0.2, 0.4, 0.2822], ["Si", 0.5, 0.5, 0.2822], ["Si", 0.4, 0.8, 0.2822], ["Si", 0.7, 0.9, 0.2822], ["Si", 0.6, 0.2, 0.2822], ["Si", 0.9, 0.3, 0.2822], ["Si", 0.8, 0.6, 0.2822], ["Si", 0.1, 0.7, 0.2822], ["C", 0.25, 0.25, 0.247], ["C", 0.35, 0.95, 0.247], ["C", 0.45, 0.65, 0.247], ["C", 0.55, 0.35, 0.247], ["C", 0.65, 0.05, 0.247], ["C", 0.75, 0.75, 0.247], ["C", 0.85, 0.45, 0.247], ["C", 0.95, 0.15, 0.247], ["C", 0.05, 0.85, 0.247], ["C", 0.15, 0.55, 0.247], ["Si", 0.1, 0.2, 0.2117], ["Si", 0.2, 0.9, 0.2117], ["Si", 0.3, 0.6, 0.2117], ["Si", 0.4, 0.3, 0.2117], ["Si", 0.5, 1.0, 0.2117], ["Si", 0.6, 0.7, 0.2117], ["Si", 0.7, 0.4, 0.2117], ["Si", 0.8, 0.1, 0.2117], ["Si", 0.9, 0.8, 0.2117], ["Si", 1.0, 0.5, 0.2117], ["C", 0.15, 0.05, 0.1764], ["C", 0.45, 0.15, 0.1764], ["C", 0.35, 0.45, 0.1764], ["C", 0.65, 0.55, 0.1764], ["C", 0.55, 0.85, 0.1764], ["C", 0.85, 0.95, 0.1764], ["C", 0.75, 0.25, 0.1764], ["C", 0.05, 0.35, 0.1764], ["C", 0.95, 0.65, 0.1764], ["C", 0.25, 0.75, 0.1764], ["Si", 0.0, 0.0, 0.1411], ["Si", 0.3, 0.1, 0.1411], ["Si", 0.2, 0.4, 0.1411], ["Si", 0.5, 0.5, 0.1411], ["Si", 0.4, 0.8, 0.1411], ["Si", 0.7, 0.9, 0.1411], ["Si", 0.6, 0.2, 0.1411], ["Si", 0.9, 0.3, 0.1411], ["Si", 0.8, 0.6, 0.1411], ["Si", 0.1, 0.7, 0.1411], ["C", 0.25, 0.25, 0.1058], ["C", 0.35, 0.95, 0.1058], ["C", 0.45, 0.65, 0.1058], ["C", 0.55, 0.35, 0.1058], ["C", 0.65, 0.05, 0.1058], ["C", 0.75, 0.75, 0.1058], ["C", 0.85, 0.45, 0.1058], ["C", 0.95, 0.15, 0.1058], ["C", 0.05, 0.85, 0.1058], ["C", 0.15, 0.55, 0.1058], ["Si", 0.1027, 0.2044, 0.0692], ["Si", 0.2002, 0.9025, 0.0712], ["Si", 0.2987, 0.5981, 0.0705], ["Si", 0.3968, 0.2976, 0.0693], ["Si", 0.5012, 0.9962, 0.0712], ["Si", 0.6018, 0.6953, 0.0715], ["Si", 0.6998, 0.3985, 0.0709], ["Si", 0.8007, 0.1001, 0.071], ["Si", 0.8989, 0.8033, 0.0712], ["Si", 0.9998, 0.504, 0.0705], ["C", 0.1524, 0.0528, 0.0334], ["C", 0.4505, 0.144, 0.0351], ["C", 0.3449, 0.4466, 0.0323], ["C", 0.6492, 0.546, 0.0353], ["C", 0.5538, 0.8434, 0.0369], ["C", 0.8514, 0.9523, 0.035], ["C", 0.7508, 0.249, 0.0357], ["C", 0.0515, 0.3576, 0.033], ["C", 0.9481, 0.6566, 0.0357], ["C", 0.249, 0.7523, 0.0369], ["Si", 0.9968, 0.0116, 0.9993], ["Si", 0.3114, 0.0745, 0.9987], ["Si", 0.1848, 0.4347, 0.9951], ["Si", 0.5022, 0.4905, 0.9995], ["Si", 0.4075, 0.7799, 0.004], ["Si", 0.7012, 0.8945, 0.0017], ["Si", 0.6034, 0.1917, 0.0016], ["Si", 0.8979, 0.3055, 0.001], ["Si", 0.7992, 0.601, 0.0015], ["Si", 0.0936, 0.7231, 0.0018], ["Si", 0.7166, 0.3867, 0.6745], ["O", 0.6634, 0.9344, 0.474], ["O", 0.0875, 0.8824, 0.7454], ["O", 0.1494, 0.0508, 0.4481], ["O", 0.4431, 0.4492, 0.7856], ["Si", 0.6997, 0.3157, 0.5094], ["O", 0.3481, 0.9996, 0.85], ["O", 0.1415, 0.5878, 0.975], ["O", 0.7217, 0.7454, 0.8551], ["Si", 0.1628, 0.5092, 0.5579], ["O", 0.5306, 0.8651, 0.8036], ["O", 0.8961, 0.6898, 0.7228], ["O", 0.6983, 0.2295, 0.5548], ["O", 0.2704, 0.357, 0.697], ["Si", 0.1138, 0.9337, 0.6144], ["O", 0.9734, 0.7817, 0.8845], ["O", 0.0033, 0.8506, 0.5843], ["O", 0.9395, 0.2321, 0.8573], ["O", 0.0652, 0.5812, 0.5202], ["O", 0.4929, 0.9076, 0.6051], ["O", 0.7064, 0.3671, 0.793], ["O", 0.4452, 0.012, 0.5291], ["N", 0.5585, 0.3386, 0.9714], ["Si", 0.6591, 0.928, 0.6074], ["O", 0.184, 0.5159, 0.763], ["O", 0.9464, 0.1595, 0.9758], ["O", 0.5471, 0.1657, 0.9005], ["O", 0.0762, 0.0276, 0.8965], ["Si", 0.5986, 0.4679, 0.7682], ["Si", 0.5551, 0.3226, 0.9157], ["Si", 0.1499, 0.4544, 0.716], ["Si", 0.5961, 0.7234, 0.8219], ["O", 0.1928, 0.826, 0.6456], ["Si", 0.0788, 0.1423, 0.8581], ["O", 0.2354, 0.8087, 0.9081], ["Si", 0.369, 0.91, 0.8066], ["O", 0.9132, 0.5592, 0.8411], ["O", 0.3144, 0.005, 0.7664], ["Hf", 0.4152, 0.0133, 0.909], ["N", 0.2863, 0.288, 0.4624], ["Hf", 0.9311, 0.103, 0.6944], ["O", 0.8205, 0.5132, 0.6618], ["Hf", 0.8151, 0.3851, 0.8455], ["O", 0.3074, 0.1397, 0.9511], ["O", 0.6419, 0.6265, 0.7816], ["Hf", 0.4414, 0.4344, 0.6724], ["O", 0.9411, 0.6506, 0.4461], ["Si", 0.5069, 0.9687, 0.484], ["N", 0.6006, 0.357, 0.633], ["Si", 0.1492, 0.0279, 0.7636], ["Si", 0.3782, 0.3897, 0.4955], ["O", 0.8876, 0.9511, 0.4475], ["N", 0.7428, 0.2498, 0.4575], ["O", 0.0281, 0.0446, 0.6417], ["O", 0.4747, 0.1105, 0.4522], ["Si", 0.9426, 0.561, 0.6936], ["Si", 0.9257, 0.5176, 0.5442], ["O", 0.4361, 0.8306, 0.4684], ["Si", 0.0806, 0.8694, 0.9129], ["O", 0.9065, 0.8038, 0.8001], ["O", 0.5096, 0.8357, 0.9091], ["Hf", 0.3917, 0.6766, 0.9078], ["Si", 0.8472, 0.7949, 0.5849], ["O", 0.2955, 0.4293, 0.5395], ["O", 0.2356, 0.0018, 0.5848], ["O", 0.6804, 0.4004, 0.8921], ["O", 0.9847, 0.4192, 0.7212], ["O", 0.7502, 0.7479, 0.9767], ["N", 0.4466, 0.6365, 0.9719], ["O", 0.3654, 0.922, 0.9779], ["O", 0.7637, 0.8195, 0.6321], ["N", 0.6017, 0.4416, 0.7137], ["O", 0.8134, 0.4357, 0.516], ["N", 0.0462, 0.8663, 0.9686], ["O", 0.4031, 0.5257, 0.465], ["O", 0.8511, 0.4544, 0.9764], ["O", 0.4488, 0.1738, 0.5934], ["O", 0.0896, 0.1447, 0.7315], ["O", 0.8422, 0.9548, 0.7275], ["O", 0.6618, 0.5617, 0.4473], ["Si", 0.2484, 0.3802, 0.8986], ["O", 0.7343, 0.8945, 0.5603], ["O", 0.0263, 0.3442, 0.4487], ["Si", 0.8832, 0.7221, 0.8449], ["O", 0.4147, 0.4082, 0.903], ["O", 0.6836, 0.0843, 0.6236], ["O", 0.4783, 0.636, 0.8488], ["O", 0.648, 0.0413, 0.977], ["Hf", 0.2982, 0.5669, 0.8113], ["Si", 0.6109, 0.219, 0.6005], ["O", 0.2166, 0.7447, 0.4469], ["O", 0.2815, 0.7674, 0.8067], ["O", 0.1848, 0.3656, 0.9468], ["Si", 0.2223, 0.6627, 0.6449], ["O", 0.0953, 0.0671, 0.8119], ["O", 0.5357, 0.3462, 0.5058], ["O", 0.799, 0.249, 0.6864], ["N", 0.1091, 0.5795, 0.6769], ["O", 0.3759, 0.6197, 0.6608], ["Si", 0.3981, 0.0211, 0.5794], ["O", 0.0258, 0.4229, 0.5761], ["Si", 0.9291, 0.8293, 0.749], ["O", 0.2036, 0.2524, 0.8687], ["O", 0.2168, 0.6132, 0.5943], ["O", 0.8431, 0.6387, 0.5686], ["O", 0.2227, 0.5263, 0.8726]]}, "structure_after_r2scan": {"lattice_angstrom": [[8.708, 4.354, 0.0], [-4.354, 8.708, 0.0], [0.0, 0.0, 30.854]], "sites_fractional": [["Si", 0.0162, 0.0016, 0.4188], ["Si", 0.2891, 0.1261, 0.4278], ["Si", 0.1812, 0.3719, 0.425], ["Si", 0.5144, 0.5193, 0.4253], ["Si", 0.3613, 0.797, 0.4244], ["Si", 0.7368, 0.9147, 0.4255], ["Si", 0.6096, 0.1973, 0.4241], ["Si", 0.8916, 0.2961, 0.4233], ["Si", 0.8027, 0.6028, 0.4202], ["Si", 0.0853, 0.6927, 0.4199], ["C", 0.2427, 0.2477, 0.3837], ["C", 0.3467, 0.9567, 0.3907], ["C", 0.447, 0.6573, 0.3897], ["C", 0.544, 0.3511, 0.3922], ["C", 0.6579, 0.0507, 0.3888], ["C", 0.7506, 0.7574, 0.389], ["C", 0.846, 0.4474, 0.3876], ["C", 0.9497, 0.1512, 0.3868], ["C", 0.0517, 0.8475, 0.3851], ["C", 0.149, 0.5387, 0.3902], ["Si", 0.097, 0.1991, 0.3507], ["Si", 0.2027, 0.9017, 0.3524], ["Si", 0.2985, 0.597, 0.354], ["Si", 0.3968, 0.3004, 0.3533], ["Si", 0.4995, 0.999, 0.3547], ["Si", 0.5982, 0.7055, 0.3538], ["Si", 0.6965, 0.3991, 0.3532], ["Si", 0.8019, 0.1001, 0.3519], ["Si", 0.9003, 0.8019, 0.3518], ["Si", 0.9993, 0.4954, 0.353], ["C", 0.15, 0.05, 0.3175], ["C", 0.45, 0.15, 0.3175], ["C", 0.35, 0.45, 0.3175], ["C", 0.65, 0.55, 0.3175], ["C", 0.55, 0.85, 0.3175], ["C", 0.85, 0.95, 0.3175], ["C", 0.75, 0.25, 0.3175], ["C", 0.05, 0.35, 0.3175], ["C", 0.95, 0.65, 0.3175], ["C", 0.25, 0.75, 0.3175], ["Si", 0.0, 0.0, 0.2822], ["Si", 0.3, 0.1, 0.2822], ["Si", 0.2, 0.4, 0.2822], ["Si", 0.5, 0.5, 0.2822], ["Si", 0.4, 0.8, 0.2822], ["Si", 0.7, 0.9, 0.2822], ["Si", 0.6, 0.2, 0.2822], ["Si", 0.9, 0.3, 0.2822], ["Si", 0.8, 0.6, 0.2822], ["Si", 0.1, 0.7, 0.2822], ["C", 0.25, 0.25, 0.247], ["C", 0.35, 0.95, 0.247], ["C", 0.45, 0.65, 0.247], ["C", 0.55, 0.35, 0.247], ["C", 0.65, 0.05, 0.247], ["C", 0.75, 0.75, 0.247], ["C", 0.85, 0.45, 0.247], ["C", 0.95, 0.15, 0.247], ["C", 0.05, 0.85, 0.247], ["C", 0.15, 0.55, 0.247], ["Si", 0.1, 0.2, 0.2117], ["Si", 0.2, 0.9, 0.2117], ["Si", 0.3, 0.6, 0.2117], ["Si", 0.4, 0.3, 0.2117], ["Si", 0.5, 1.0, 0.2117], ["Si", 0.6, 0.7, 0.2117], ["Si", 0.7, 0.4, 0.2117], ["Si", 0.8, 0.1, 0.2117], ["Si", 0.9, 0.8, 0.2117], ["Si", 1.0, 0.5, 0.2117], ["C", 0.15, 0.05, 0.1764], ["C", 0.45, 0.15, 0.1764], ["C", 0.35, 0.45, 0.1764], ["C", 0.65, 0.55, 0.1764], ["C", 0.55, 0.85, 0.1764], ["C", 0.85, 0.95, 0.1764], ["C", 0.75, 0.25, 0.1764], ["C", 0.05, 0.35, 0.1764], ["C", 0.95, 0.65, 0.1764], ["C", 0.25, 0.75, 0.1764], ["Si", 0.0, 0.0, 0.1411], ["Si", 0.3, 0.1, 0.1411], ["Si", 0.2, 0.4, 0.1411], ["Si", 0.5, 0.5, 0.1411], ["Si", 0.4, 0.8, 0.1411], ["Si", 0.7, 0.9, 0.1411], ["Si", 0.6, 0.2, 0.1411], ["Si", 0.9, 0.3, 0.1411], ["Si", 0.8, 0.6, 0.1411], ["Si", 0.1, 0.7, 0.1411], ["C", 0.25, 0.25, 0.1058], ["C", 0.35, 0.95, 0.1058], ["C", 0.45, 0.65, 0.1058], ["C", 0.55, 0.35, 0.1058], ["C", 0.65, 0.05, 0.1058], ["C", 0.75, 0.75, 0.1058], ["C", 0.85, 0.45, 0.1058], ["C", 0.95, 0.15, 0.1058], ["C", 0.05, 0.85, 0.1058], ["C", 0.15, 0.55, 0.1058], ["Si", 0.1032, 0.2037, 0.069], ["Si", 0.2009, 0.9022, 0.0709], ["Si", 0.2988, 0.5978, 0.0705], ["Si", 0.3973, 0.2977, 0.0695], ["Si", 0.5013, 0.9963, 0.0712], ["Si", 0.6022, 0.6954, 0.0715], ["Si", 0.7002, 0.3984, 0.0709], ["Si", 0.8013, 0.0996, 0.0709], ["Si", 0.8991, 0.8028, 0.071], ["Si", 0.0006, 0.5034, 0.0702], ["C", 0.1539, 0.053, 0.0332], ["C", 0.4514, 0.1447, 0.0355], ["C", 0.346, 0.4462, 0.0325], ["C", 0.6504, 0.5463, 0.0357], ["C", 0.5543, 0.8432, 0.037], ["C", 0.8522, 0.9519, 0.0349], ["C", 0.7522, 0.2486, 0.036], ["C", 0.0535, 0.3567, 0.0328], ["C", 0.9488, 0.6564, 0.0359], ["C", 0.2496, 0.7514, 0.0369], ["Si", 0.9986, 0.0106, 0.9992], ["Si", 0.3139, 0.0763, 0.9989], ["Si", 0.188, 0.4337, 0.995], ["Si", 0.5036, 0.4906, 0.9999], ["Si", 0.408, 0.7795, 0.0041], ["Si", 0.7016, 0.8937, 0.0019], ["Si", 0.6044, 0.192, 0.0023], ["Si", 0.8992, 0.3052, 0.0013], ["Si", 0.8004, 0.6008, 0.0019], ["Si", 0.0947, 0.7212, 0.0019], ["Si", 0.7445, 0.3842, 0.675], ["O", 0.6632, 0.9206, 0.4729], ["O", 0.1145, 0.8813, 0.746], ["O", 0.1488, 0.0502, 0.4475], ["O", 0.4673, 0.4526, 0.785], ["Si", 0.7085, 0.3131, 0.5086], ["O", 0.3708, 0.998, 0.8513], ["O", 0.1401, 0.585, 0.9754], ["O", 0.7443, 0.7482, 0.8552], ["Si", 0.1748, 0.5013, 0.5579], ["O", 0.5544, 0.865, 0.8038], ["O", 0.9262, 0.6882, 0.7218], ["O", 0.712, 0.2269, 0.554], ["O", 0.2986, 0.3518, 0.6985], ["Si", 0.1386, 0.9261, 0.6158], ["O", 0.9932, 0.7799, 0.8848], ["O", 0.0285, 0.843, 0.5857], ["O", 0.9576, 0.2285, 0.8577], ["O", 0.0792, 0.5725, 0.5195], ["O", 0.5187, 0.9041, 0.605], ["O", 0.7277, 0.3659, 0.7943], ["O", 0.4666, 0.016, 0.5308], ["N", 0.562, 0.3391, 0.9721], ["Si", 0.6848, 0.9256, 0.6068], ["O", 0.2097, 0.5155, 0.763], ["O", 0.9472, 0.1591, 0.9761], ["O", 0.5618, 0.1658, 0.9014], ["O", 0.0945, 0.0271, 0.8976], ["Si", 0.6239, 0.4684, 0.7685], ["Si", 0.5687, 0.3226, 0.9167], ["Si", 0.1769, 0.4494, 0.7166], ["Si", 0.6193, 0.723, 0.8222], ["O", 0.22, 0.8175, 0.6461], ["Si", 0.0976, 0.14, 0.8588], ["O", 0.2507, 0.8072, 0.9098], ["Si", 0.3933, 0.9103, 0.8075], ["O", 0.9302, 0.5538, 0.8434], ["O", 0.3394, 0.0068, 0.7677], ["Hf", 0.4307, 0.0138, 0.911], ["N", 0.2917, 0.285, 0.4614], ["Hf", 0.9568, 0.0997, 0.6959], ["O", 0.849, 0.5092, 0.6618], ["Hf", 0.8321, 0.3808, 0.8474], ["O", 0.3185, 0.142, 0.9513], ["O", 0.6679, 0.6269, 0.782], ["Hf", 0.4686, 0.4271, 0.6729], ["O", 0.9428, 0.6502, 0.4459], ["Si", 0.5119, 0.969, 0.4842], ["N", 0.6287, 0.353, 0.6338], ["Si", 0.1739, 0.027, 0.7648], ["Si", 0.3854, 0.3829, 0.4953], ["O", 0.886, 0.9529, 0.4467], ["N", 0.7484, 0.2484, 0.457], ["O", 0.0538, 0.0353, 0.6441], ["O", 0.482, 0.1097, 0.4528], ["Si", 0.9706, 0.5563, 0.6937], ["Si", 0.9384, 0.5118, 0.5435], ["O", 0.4258, 0.8384, 0.4707], ["Si", 0.0959, 0.8686, 0.9141], ["O", 0.9349, 0.7936, 0.8], ["O", 0.5257, 0.8365, 0.911], ["Hf", 0.4088, 0.678, 0.9077], ["Si", 0.8712, 0.7913, 0.5849], ["O", 0.306, 0.4178, 0.5402], ["O", 0.2589, 0.9978, 0.5866], ["O", 0.6976, 0.398, 0.894], ["O", 0.0114, 0.4161, 0.7223], ["O", 0.7511, 0.7473, 0.9772], ["N", 0.4482, 0.6361, 0.9722], ["O", 0.3673, 0.9228, 0.9785], ["O", 0.7863, 0.8154, 0.6317], ["N", 0.6296, 0.4413, 0.714], ["O", 0.822, 0.434, 0.5158], ["N", 0.0507, 0.8654, 0.9688], ["O", 0.4072, 0.5215, 0.4659], ["O", 0.852, 0.454, 0.9772], ["O", 0.4703, 0.1706, 0.5967], ["O", 0.1149, 0.1443, 0.7329], ["O", 0.8685, 0.9522, 0.7293], ["O", 0.6639, 0.5615, 0.4471], ["Si", 0.2638, 0.381, 0.8983], ["O", 0.7626, 0.8945, 0.56], ["O", 0.0301, 0.3442, 0.4485], ["Si", 0.905, 0.7181, 0.8454], ["O", 0.4305, 0.4086, 0.9021], ["O", 0.71, 0.0815, 0.6231], ["O", 0.5021, 0.6358, 0.8491], ["O", 0.6471, 0.0408, 0.9774], ["Hf", 0.3221, 0.5671, 0.8114], ["Si", 0.6337, 0.2156, 0.6011], ["O", 0.2179, 0.7418, 0.4465], ["O", 0.3056, 0.7676, 0.8075], ["O", 0.198, 0.3677, 0.9462], ["Si", 0.247, 0.6538, 0.6439], ["O", 0.1166, 0.0623, 0.8131], ["O", 0.5436, 0.3411, 0.5056], ["O", 0.8259, 0.2464, 0.6873], ["N", 0.1364, 0.5703, 0.6765], ["O", 0.4012, 0.6089, 0.6585], ["Si", 0.4212, 0.0189, 0.5811], ["O", 0.0368, 0.4168, 0.5759], ["Si", 0.957, 0.8254, 0.7493], ["O", 0.2216, 0.2515, 0.8686], ["O", 0.2309, 0.6074, 0.5934], ["O", 0.8613, 0.636, 0.5681], ["O", 0.2396, 0.5267, 0.8719]]}, "definitions": "The barrier for holes is the channel's valence edge less the insulator's, and that for electrons is the insulator's conduction edge less the channel's. By our own rule, the glass's valence edge passes over one filled level for every 20 anions, which in oxides usually puts it 0.2 to 0.7 eV under the highest, and with nitrogen can put it further. Its conduction edge passes over up to as many empty levels that are spread over fewer than ten atoms.", "run_times": ["r²SCAN and HSE06 on the channel's crystal in our DFT code (8 atoms): 9 s on 16 vCPUs (AMD EPYC).", "melt, quench and vibrations of the glass with PET-MAD, 6 runs (116 atoms): 3,209 to 3,481 s each on 4 vCPUs (AMD EPYC).", "r²SCAN relaxation of the glass in our DFT code, 6 runs (116 atoms): 228 to 942 s each on 16 vCPUs (AMD EPYC, Intel Xeon).", "levels of the glass in our DFT code, once with HSE06 and twice with dielectric-dependent PBE0, 6 runs (116 atoms): 462 to 1,252 s each on 16 vCPUs (AMD EPYC, Intel Xeon).", "melt and quench of the insulator on the channel with PET-MAD, 10 runs (236 atoms): 994 to 2,784 s each on 16 vCPUs (AMD EPYC).", "r²SCAN relaxation of the stack in our DFT code, 10 runs (236 atoms): 103 to 239 s each on 16 vCPUs (AMD EPYC, Intel Xeon)."]}